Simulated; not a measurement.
{"formula": "KO2", "space_group": "C2/c", "property": "lattice thermal conductivity", "of": {"temperature_K": 300}, "method": {"name": "harmonic phonons by finite displacements in r²SCAN", "program": "Our DFT code for the forces and phonopy 4.13 for the interpolation, with our own scripts for the force constants and sums", "known_error": "In our tests of r²SCAN, 11 of 136 crystals with a measured structure had an imaginary mode, and in 7 crystals whose lowest mode was at 20i to 73i cm⁻¹, VASP's lay within 9 cm⁻¹ of it."}, "notes": ["Wavevectors q are in the reciprocal axes of the conventional cell.", "The remaining notes are on the crystal's structure and ground state.", "Where the moments lie on non-metals, the gap in r²SCAN can be far narrower than a hybrid functional's.", "r²SCAN can choose the wrong magnetic order, or give one to a crystal that really has none."], "caution": "The crystal's structure or ground state is in some doubt; see the notes after the results.", "values": {"conductivity_W_per_m_K": null}, "structure": {"cell": {"a": 9.471, "b": 4.127, "c": 7.445, "beta": 127.82}, "sites": [["K", "4c", 0.25, 0.25, 0], ["O", "8f", 0.0472, 0.1367, 0.5442]], "relaxed_in": "r²SCAN", "starting_structure": "a calculated one from the Materials Project"}, "ground_state": {"method": "r²SCAN", "program": "our DFT code", "energy_above_hull_meV_per_atom": 56, "magnetic_order": "antiferromagnetic", "kind_of_order_is_decided_in_this_method": false}, "notes_on_the_results": {"notes": ["No conductivity was calculated, since the Boltzmann equation needs every phonon to be real.", "There are imaginary modes at 5 of the 6 wavevectors that were calculated. The lowest calculated mode is 58i cm⁻¹ at the zone-boundary point q = (1, 0, 0). It has 94% of its kinetic energy on K. K moves furthest. So the crystal would distort at 0 K, unless zero-point motion prevents it. Heat can make such a structure stable, which harmonic phonons can't show.", "The remaining notes are on the crystal's structure and ground state.", "The crystal lies 56 meV per atom above another structure of this formula, one built by analogy with a form of NaO₂, in space group Immm.", "Another structure of this formula, a measured one (COD 2310803) in space group I4/mmm, lies 43 meV per atom below the crystal.", "The magnetic order is undecided, since the lowest states are too close to rank with confidence.", "The gap depends on the order: in r²SCAN and on the same k-points, another state, with a net moment of 1.0 μB per formula unit, has a gap that is 0.27 eV narrower."]}, "run_times": {"this_property": ["Our DFT code, r²SCAN single point, 52 runs (spin-polarised): from 6 s (12 atoms, 120 k-points) to 62 s (24 atoms, 60 k-points) on 16 vCPUs, summing to 21 min.", "Our DFT code, PBEsol single point, 2 runs (12 atoms, spin-polarised): 6 s (36 k-points) and 14 s (168 k-points) on 4 vCPUs (Intel Xeon).", "Our DFT code, PBEsol relaxation (12 atoms, 80 k-points, spin-polarised, 7 steps): 5 s on 16 vCPUs (AMD EPYC).", "Our DFT code, PBEsol single point with band energies, 3 runs (12 atoms, 168 k-points, spin-polarised): from 7 s (bands at 15 k-points) to 29 s (bands at 182 k-points) on 16 vCPUs (Intel Xeon), summing to 47 s.", "Our DFT code, PBEsol DFPT permittivity and Born charges with their ground state (12 atoms, 168 k-points, further k-points of its own for the field's response, spin-polarised): 79 s on 16 vCPUs (Intel Xeon).", "phonopy, phonon spectrum and thermal properties from given force constants (6 atoms): 3 s on 4 vCPUs (Intel Xeon).", "phonopy, phonon density of states from given force constants (6 atoms): 2 s on 4 vCPUs (Intel Xeon).", "Together these used 6.2 vCPU-hours."]}}